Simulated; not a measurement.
{"formula": "Zr", "space_group": "P6_3/mmc", "property": "sound speeds, the Debye temperature, and rough estimates of the thermal conductivity", "method": {"name": "Christoffel's equation for sound, starting from the crystal as relaxed in r²SCAN+D4", "program": "dft", "run_in": "r²SCAN+D4", "by_quantity": ["Debye temperature, longitudinal speed of sound, transverse speed of sound: r²SCAN+D4, from the elastic constants"], "in_general": "The elastic constants, from strained cells in the ground state's own method, give the speeds and the Debye temperature. Cahill's model gives the conductivity of a glass, and Slack's formula a rough one for the crystal, with no scattering calculated and the anharmonicity guessed from Poisson's ratio. In our test on 51 measured crystals, with r²SCAN's elastic constants, Slack's was typically off by a factor of 2.6, either way. The ground state's own program gives the stresses. Our own scripts fit the elastic constants to them, and apply the published formulas."}, "values": {"longitudinal_sound_speed_of_a_polycrystal_in_km/s": 4.83, "shear_sound_speed_of_a_polycrystal_in_km/s": 2.52, "Debye_mean_of_the_sound_speeds_in_km/s": 2.82, "highest_sound_speed_in_any_direction_in_km/s": 5.12, "lowest_sound_speed_in_any_direction_in_km/s": 2.28, "acoustic_impedance_of_a_polycrystal_in_MRayl": 31.2, "Debye_temperature_from_the_elastic_constants_in_K": 293, "least_lattice_thermal_conductivity_at_300_K_by_Cahill's_model_in_W/(m_K)": 0.63, "lattice_thermal_conductivity_at_300_K_by_Slack's_formula_in_W/(m_K)": null}, "structure": {"cell": {"a": 3.24, "c": 5.146}, "sites": [["Zr", "2c", "1/3", "2/3", 0.25]], "relaxed_in": "r²SCAN+D4", "starting_structure": "a measured one from the Crystallography Open Database"}, "notes_on_the_results": {"notes": ["Sound, from the elastic constants by the DFT code's r²SCAN+D4: in a polycrystal 4.83 km/s lengthwise and 2.52 in shear, from a bulk modulus of 95.9 GPa, a shear modulus of 41.2 GPa and a density of 6.47 g/cm³. Its acoustic impedance is 31.2 MRayl.", "The three waves' speeds in km/s are 4.89, 2.66 and 2.28 along a; 5.12, 2.28 and 2.28 along c. Over all directions they range from 2.28 to 5.12.", "Debye temperature: 293 K, from a mean speed of 2.82 km/s, which is over the single crystal's directions and weights the slowest waves most.", "Cahill's model gives 0.63 W/(m K) at 300 K for the conductivity that its lattice would have as a glass, which is roughly the least that it could have.", "In r²SCAN+D4 it is a metal, whose electrons carry and scatter heat, so Slack's estimate is left out.", "A scan of these strained cells with the program dftd4 found no sharp step in D4."]}, "run_times": {"this_calculation": ["r²SCAN+D4 relaxation in a fixed cell for the elastic constants, 5 runs (2 atoms, 10,000 k-points): from 3 s (1 step) to 58 s (3 steps) on 16 vCPUs, summing to 2.0 min.", "dftd4, D4 dispersion coefficients under strain (2 atoms): 2 s on 4 vCPUs (Intel Xeon).", "Together these used 33 vCPU-minutes."]}}